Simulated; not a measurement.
{"subject": "Diffusion of one Mg adatom at a close-packed step of W(110)", "series": ["Adatoms at a close-packed step of W(110), in which the adatom changes", "Mg adatoms at a close-packed step of metals' bcc (110) faces, in which the substrate's metal changes"], "substrate": "The cell has W₈₀ and one adatom, in 10.95 × 11.83 Å at 90°, and is 24.8 Å high. It was cut from the bcc crystal (a = 3.162 Å in r²SCAN+rVV10), with close-packed rows along x, and its lowest 40 atoms are held. The slab is the vicinal (5 4 1) face, whose straight steps have no kinks and lie only four or five rows apart. The clean slab was relaxed in each semilocal method, also from one random shake, which found nothing lower by over 0.02 eV. No other reconstruction was tried, whatever the real face does.", "method": {"r²SCAN+rVV10": "Plane-wave PAW in the DFT code, with a cutoff of 450 eV (the middle of a smooth one), 3 × 3 k-points centred on Γ, Gaussian smearing of 0.15 eV extrapolated to zero, and a dipole correction. Sites and saddles were run without spin, unless a test of each found a lower magnetic state. Each site and saddle is converged to 0.03 eV/Å on DFT's own forces, and each saddle's DFT curvature along its path is negative or nearly zero, unless a doubt says otherwise. Forces had an SCF tolerance of 1e-6 eV an atom, which is looser than the default. Each energy had the default, and the program's search for lower electronic states. In a magnetic slab that search keeps the order of the slab's moments.", "PBEsol": "Converged in the same way at its own lattice constant (-0.2%), with a cutoff of 420 eV. Its points began at r²SCAN+rVV10's, and it had no search of its own for other sites or paths.", "RPBE": "Converged in the same way at its own lattice constant (+1.1%), with a cutoff of 420 eV. Its points began at r²SCAN+rVV10's, and it had no search of its own for other sites or paths.", "search": "The learned potential PET-MAD-S v1.6.0, corrected to this case's 28 r²SCAN+rVV10 points, proposed the structures. From 26 unlike places it found 5 sites and traced 5 paths between sites, and 2 exchanges with one surface atom, of which DFT followed the lowest if it came within about 0.6 eV of the hops. Every energy here is DFT's, but which sites a saddle joins, and the stability of each point in other directions, rest on that corrected potential. An exchange that DFT didn't follow can still end far below the adatom's lowest site.", "left_out": "The energies have no zero-point or thermal part, and no spin–orbit coupling. The cell is neutral, and the surface has no defects but those named."}, "known_errors": ["Against 5 measured barriers along steps, r²SCAN+rVV10's median error is 35% (0.27 eV), and against 10 measured Ehrlich–Schwoebel barriers it is 0.15 eV (120% of their mean size), with 0.68 eV the worst. PBEsol's are 39% and 136%, and RPBE's 30% and 98%. Always guessing the median measured value would err by 18% and 0.05 eV (44%), so both miss our marks. It was noticed afterwards that one measured descent probably counts from a trap at the step's brink. Counted so, r²SCAN+rVV10's median error falls to 0.10 eV (85%), which still misses. Real steps have kinks, at which descent can be easier. On flat faces, mostly of metals, r²SCAN+rVV10's barriers have a median error of 26% against 87 measurements, which misses our mark of 20%.", "Against 26 measured adsorption energies of metal atoms, nearly all on metals, r²SCAN+rVV10's median error is 26% (0.53 eV; always guessing the measured median gives 15%), and it binds too strongly in 21. That misses our mark of 10%.", "A harder search from other starts, begun on another potential, was made for 7 random cases of this sort (1 slower one had not ended, and may do worse). It changed none of 27 barriers by over 0.03 eV, and 1 more had a value in only one of the searches. Rearranged structures are only met by chance, and it met one over 0.1 eV below the usual search's lowest in none of those cases.", "In 4 random cases at steps, one more layer with a finer k-mesh and more vacuum changed barriers by a mean of 0.02 eV (4% of their mean size) and at most 0.05 eV, and adsorption energies by a mean of 0.01 eV (1% or less of their mean size) and at most 0.01 eV. It changed one case's Ehrlich–Schwoebel barriers by more, from +0.09 to -0.06 eV by a hop, and from -0.07 to -0.16 by exchange. Wider terraces weren't tried. "], "meanings": "An adsorption energy is from the clean slab and the free atom, and is negative where the atom binds. The terrace's hop runs along the step, between the first and second rows behind the edge's own. A barrier for descending counts from the lowest site at the brink, or from the terrace's if the brink has none. An Ehrlich–Schwoebel barrier is the descent's saddle less that of the terrace's hop. In an exchange the adatom takes the place of an atom of the edge, and pushes it out to the step's foot. Exchange on the terrace and along the foot isn't covered, though on some (100) faces it is the terrace's easier move.", "doubts": ["Some of these results are doubtful; see the notes after them."], "energies_eV": {"barrier for hopping on the terrace": {"r²SCAN+rVV10": 0.254, "PBEsol": 0.244, "RPBE": 0.226}, "barrier for hopping along the step's foot": {"r²SCAN+rVV10": 0.276, "PBEsol": 0.268, "RPBE": 0.255}, "barrier for descending by a hop": {"r²SCAN+rVV10": 0.602, "PBEsol": 0.578, "RPBE": 0.508}, "Ehrlich–Schwoebel barrier, by a hop": {"r²SCAN+rVV10": 0.437, "PBEsol": 0.43, "RPBE": 0.348}, "energy at the step's foot, from the terrace": {"r²SCAN+rVV10": -0.591, "PBEsol": -0.593, "RPBE": -0.519}, "adsorption energy at the step's foot": {"r²SCAN+rVV10": -2.991, "PBEsol": -2.872, "RPBE": -2.272}}, "agreement_between_methods": ["The barrier for hopping along the step's foot spans 0.021 eV among these 3 methods, or 8% of their mean size.", "The adsorption energy at the step's foot spans 0.719 eV among these 3 methods, or 27% of their mean size.", "They agree on the sign of each energy that more than one of them gives."], "rates_per_second": {"about": "At 25, 100, 250 and 400 °C, for crossing one copy of that saddle from the site that its barrier counts from, by transition-state theory with no tunnelling or recrossing. Every method takes r²SCAN+rVV10's prefactors, which treat the adatom alone, on a held slab, as a quantum harmonic oscillator. The prefactors haven't been checked against measurements, and an error of 0.1 eV in a barrier changes a rate 49-fold at 25 °C and 5.6-fold at 400 °C.", "hopping on the terrace": {"prefactor": "3.3e12, 3.3e12, 3.2e12, 3.2e12 (from vibrations of 2.4, 4.3 and 8.0 THz at the site, and 3.3 and 7.8 THz across the saddle)", "r²SCAN+rVV10": "1.7e8, 1.2e9, 1.2e10, 4.1e10", "PBEsol": "2.5e8, 1.7e9, 1.4e10, 4.8e10", "RPBE": "5.0e8, 2.9e9, 2.2e10, 6.6e10", "fastest_over_slowest": "3, 2.4, 1.9, 1.6"}, "hopping along the step's foot": {"prefactor": "3.5e12, 3.4e12, 3.4e12, 3.4e12 (from vibrations of 3.3, 5.6 and 7.4 THz at the site, and 5.3 and 7.4 THz across the saddle)", "r²SCAN+rVV10": "7.5e7, 6.5e8, 7.5e9, 2.9e10", "PBEsol": "1.0e8, 8.3e8, 9.0e9, 3.4e10", "RPBE": "1.7e8, 1.2e9, 1.2e10, 4.2e10", "fastest_over_slowest": "2.3, 1.9, 1.6, 1.4"}, "descending by a hop": {"prefactor": "4.2e12, 4.2e12, 4.1e12, 4.1e12 (from vibrations of 2.2, 3.9 and 7.6 THz at the site, and 2.5 and 6.5 THz across the saddle)", "r²SCAN+rVV10": "2.8e2, 3.1e4, 6.5e6, 1.3e8", "PBEsol": "7.1e2, 6.5e4, 1.1e7, 1.9e8", "RPBE": "1.1e4, 5.7e5, 5.2e7, 6.4e8", "fastest_over_slowest": "39, 19, 8, 5.1"}}, "sites_and_saddles_in_r²SCAN+rVV10": {"terrace site": {"nearest_neighbours_A": "2 W at 2.76, 1 W at 3.11, 1 W at 3.14", "distance_beyond_the_edge's_row_A": -3.75, "height_over_the_edge's_row_A": 2.32, "most_displaced_atom_of_the_slab": "W, by 0.05 Å", "adatom's_Bader_charge_e": 1.18, "adatom's_Hirshfeld_moment_muB": 0.0, "change_in_the_work_function_eV": -0.63, "atoms_around_the_adatom_A": "Mg 0.00 0.00 0.00; W -0.93 -1.68 -1.98; W 0.90 0.88 -2.46; W 1.82 -1.62 -1.93; W -1.85 0.85 -2.39; W -0.04 -0.84 -4.33; W 0.04 -4.13 -1.56; W 3.63 0.84 -2.42"}, "saddle on the terrace": {"energy_over_the_terrace_site_eV": 0.254, "nearest_neighbours_A": "2 W at 2.76", "distance_beyond_the_edge's_row_A": -3.77, "height_over_the_edge's_row_A": 2.45, "most_displaced_atom_of_the_slab": "W, by 0.04 Å", "adatom's_Bader_charge_e": 1.09, "adatom's_Hirshfeld_moment_muB": 0.0, "change_in_the_work_function_eV": -0.71, "adatom's_rough_share_of_the_motion_along_the_path": 0.99, "atoms_around_the_adatom_A": "Mg 0.00 0.00 0.00; W -0.51 0.83 -2.58; W 0.49 -1.73 -2.10; W 2.24 0.79 -2.54; W -2.26 -1.66 -2.08; W 3.20 -1.70 -2.08; W -3.22 0.82 -2.54"}, "site at the brink": {"energy_over_the_terrace_site_eV": 0.089, "nearest_neighbours_A": "1 W at 2.79, 1 W at 2.80, 1 W at 3.04, 1 W at 3.29", "distance_beyond_the_edge's_row_A": -1.31, "height_over_the_edge's_row_A": 2.33, "most_displaced_atom_of_the_slab": "W, by 0.05 Å", "adatom's_Bader_charge_e": 1.1, "adatom's_Hirshfeld_moment_muB": 0.0, "change_in_the_work_function_eV": -0.59, "atoms_around_the_adatom_A": "Mg 0.00 0.00 0.00; W 1.06 0.77 -2.46; W -0.75 -1.75 -2.05; W -1.68 0.76 -2.42; W 1.97 -1.70 -2.01; W 0.08 3.25 -2.91; W -3.49 -1.71 -2.04"}, "saddle of the descent by a hop": {"energy_over_the_terrace_site_eV": 0.692, "nearest_neighbours_A": "1 W at 2.83, 1 W at 2.90", "distance_beyond_the_edge's_row_A": 1.17, "height_over_the_edge's_row_A": 2.23, "most_displaced_atom_of_the_slab": "W, by 0.03 Å", "adatom's_Bader_charge_e": 0.83, "adatom's_Hirshfeld_moment_muB": 0.0, "change_in_the_work_function_eV": -0.65, "adatom's_rough_share_of_the_motion_along_the_path": 1.0, "atoms_around_the_adatom_A": "Mg 0.00 0.00 0.00; W -1.30 0.73 -2.41; W 1.45 0.72 -2.40; W 0.48 3.21 -2.82; W 0.43 -1.09 -4.14; W -4.05 0.73 -2.40"}, "site at the step's foot": {"energy_over_the_terrace_site_eV": -0.591, "nearest_neighbours_A": "1 W at 2.80, 1 W at 2.87, 1 W at 2.91, 1 W at 3.17, 1 W at 3.23, 1 W at 3.28", "distance_beyond_the_edge's_row_A": 2.74, "height_over_the_edge's_row_A": 0.23, "most_displaced_atom_of_the_slab": "W, by 0.06 Å", "adatom's_Bader_charge_e": 1.33, "adatom's_Hirshfeld_moment_muB": 0.0, "change_in_the_work_function_eV": -0.26, "atoms_around_the_adatom_A": "Mg 0.00 0.00 0.00; W 0.91 0.85 -2.51; W -0.93 -1.72 -2.10; W -0.87 2.68 -0.72; W -1.85 0.83 -2.43; W 1.81 -1.68 -2.08; W 1.85 2.60 -0.72"}, "saddle along the step's foot": {"energy_over_the_terrace_site_eV": -0.315, "nearest_neighbours_A": "1 W at 2.81, 1 W at 2.84, 1 W at 2.88", "distance_beyond_the_edge's_row_A": 2.79, "height_over_the_edge's_row_A": 0.34, "most_displaced_atom_of_the_slab": "W, by 0.04 Å", "adatom's_Bader_charge_e": 1.28, "adatom's_Hirshfeld_moment_muB": 0.0, "change_in_the_work_function_eV": -0.3, "adatom's_rough_share_of_the_motion_along_the_path": 0.98, "atoms_around_the_adatom_A": "Mg 0.00 0.00 0.00; W -0.50 0.87 -2.62; W 0.44 -1.69 -2.24; W 0.51 2.70 -0.85; W 2.24 0.86 -2.58; W -2.21 2.66 -0.84; W -2.28 -1.66 -2.19"}}, "clean_surface": {"work_function_eV": {"r²SCAN+rVV10": 4.75, "PBEsol": 4.71, "RPBE": 4.47}, "largest_Hirshfeld_moment_of_an_atom_muB": {"r²SCAN+rVV10": 0.26, "PBEsol": 0.0, "RPBE": 0.0}}, "free_atom": {"moment_muB": {"r²SCAN+rVV10": 0.0, "PBEsol": 0.0, "RPBE": 0.0}}, "notes_on_the_results": {"doubts": ["The clean slab is magnetic in r²SCAN+rVV10 (up to 0.26 μB on an atom), but not in PBEsol and RPBE. That magnetism may be an error of the functional, which its values then carry."]}, "run_times": ["r²SCAN+rVV10 relaxation of a bulk metal in the DFT code (1 atoms): 9 s on 8 vCPUs (AMD EPYC).", "r²SCAN+rVV10 relaxation of a clean slab (80 atoms): 2,432 s on 16 vCPUs (AMD EPYC).", "search for sites and paths on the learned potential PET-MAD-S v1.6.0 (81 atoms): 163 s on 8 vCPUs (Intel Xeon).", "r²SCAN+rVV10 single points that steer the search in the DFT code, 3 runs (81 atoms): 18 to 22 s each on one H100.", "search for sites and paths on the learned potential PET-MAD-S v1.6.0, corrected to the DFT points so far, 3 runs (81 atoms): 195 to 398 s each on 8 vCPUs (AMD EPYC).", "r²SCAN+rVV10 points that settle a minimum, and its search for lower states, in the DFT code, 3 runs (81 atoms): 114 to 132 s each on one H100.", "r²SCAN+rVV10 points that settle a saddle, and its search for lower states, in the DFT code, 3 runs (81 atoms): 107 to 120 s each on one H100.", "r²SCAN+rVV10 single point of a clean slab, with the search for lower states, in the DFT code (80 atoms): 2,978 s on 16 vCPUs (AMD EPYC).", "r²SCAN+rVV10 states of a free atom in the DFT code (1 atoms): 36 s on 8 vCPUs (AMD EPYC).", "r²SCAN+rVV10 single points for the adatom's vibrations in the DFT code, 6 runs (81 atoms): 50 to 56 s each on one H100.", "PBEsol relaxation of a bulk metal in the DFT code (1 atoms): 8 s on 8 vCPUs (AMD EPYC).", "PBEsol relaxation of a clean slab, 2 runs (80 atoms): 50 to 360 s each on 16 vCPUs (AMD EPYC).", "PBEsol single point of a clean slab, with the search for lower states, in the DFT code (80 atoms): 309 s on 16 vCPUs (AMD EPYC).", "PBEsol states of a free atom in the DFT code (1 atoms): 6 s on 8 vCPUs (AMD EPYC).", "PBEsol points that settle a minimum, and its search for lower states, in the DFT code, 3 runs (81 atoms): 29 to 40 s each on one H100.", "PBEsol points that settle a saddle, and its search for lower states, in the DFT code, 3 runs (81 atoms): 32 to 42 s each on one H100.", "RPBE relaxation of a bulk metal in the DFT code (1 atoms): 7 s on 8 vCPUs (AMD EPYC).", "RPBE relaxation of a clean slab, 2 runs (80 atoms): 54 to 325 s each on 16 vCPUs (AMD EPYC).", "RPBE single point of a clean slab, with the search for lower states, in the DFT code (80 atoms): 349 s on 16 vCPUs (AMD EPYC).", "RPBE states of a free atom in the DFT code (1 atoms): 7 s on 8 vCPUs (AMD EPYC).", "RPBE points that settle a minimum, and its search for lower states, in the DFT code, 3 runs (81 atoms): 43 s each on one H100.", "RPBE points that settle a saddle, and its search for lower states, in the DFT code, 3 runs (81 atoms): 45 to 51 s each on one H100."]}